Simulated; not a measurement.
{"formula": "Ge8Te7Se", "space_group": "R3m", "property": "Pockels effect", "method": {"name": "r²SCAN perturbation theory for χ⁽²⁾, the Raman tensors and the Born charges, and r²SCAN+rVV10 finite displacements for the vibrations at Γ, in a clamped cell at 0 K and at low optical frequency", "program": "The DFT code, with our own scripts for combining those by Veithen, Gonze and Ghosez's formula", "known_error": "The error of these figures isn't known, since our tests against measurement counted no such run."}, "notes": ["A direction in square brackets is a lattice vector's.", "The values leave out spin–orbit coupling."], "caution": "Some of these results are doubtful; see the notes after them.", "structure": {"cell": {"a": 8.284, "c": 21.624}, "sites": [["Ge", "3a", 0, 0, 0], ["Ge", "3a", 0, 0, 0.4993], ["Ge", "9b", 0.1585, 0.8415, 0.8318], ["Ge", "9b", 0.1654, 0.8346, 0.334], ["Te", "3a", 0, 0, 0.2663], ["Te", "9b", 0.1665, 0.8335, 0.0991], ["Te", "9b", 0.1666, 0.8334, 0.5991], ["Se", "3a", 0, 0, 0.7716]], "relaxed_in": "r²SCAN+rVV10", "starting_structure": "an ordered model of a disordered alloy, made by putting other elements into a structure from the Materials Project or the Crystallography Open Database and relaxing it with the learned potential PET-OMat"}, "values": {"largest_r_pm_per_V": null, "largest_n3r_pm_per_V": null, "largest_n3r_over_the_permittivity_along_the_field_pm_per_V": null}, "ground_state": {"method": "r²SCAN+rVV10", "program": "dft", "energy_above_hull_meV_per_atom": 37, "magnetic_order": "none"}, "notes_on_the_results": {"notes": ["This run failed a check, so its figures are only in these notes, as calculated, and aren't given as values. In r²SCAN+rVV10 the least direct gap is only 0.49 eV, under our limit of 0.7 eV, below which a response of third order depends strongly on the gap, and may not be converged.", "The electrons' response keeps r²SCAN's own gap, which is about 0.5 eV on its k-mesh, though a mesh can miss the band edges. The cell is clamped, as above its acoustic resonances, so the part that a piezoelectric strain adds is left out.", "r in pm/V, with its electrons' and its ions' parts in brackets, and x along a and z along c: r₅₁ = −27.8 (−5.66, −22.1), r₂₂ = −12.2 (−3.80, −8.42), r₁₃ = −7.79 (−4.50, −3.28), r₃₃ = −6.94 (−0.30, −6.63), and symmetry gives the rest.", "The largest coefficient for any polarisation of the light and direction of the field is 35.4 pm/V, for light polarised at θ = 51° from z and φ = −30° from x, and a field at θ = 78° from z and φ = −30° from x. The clamped permittivity along that field is 97.8.", "Of that coefficient, taken as positive, the electrons give +8.27 pm/V and the ions +27.1. The ions' largest parts come from the vibrations at 95 cm⁻¹ (+16.5 pm/V, with its kinetic energy 50% on Te and 50% on Ge) and 99 cm⁻¹ (+4.71 pm/V, with 58% on Ge and 40% on Te).", "The electrons' refractive index n at low frequency is 6.117 for light polarised across c and 5.455 along it. A field E changes the refractive index n by −n³rE/2.", "The product n³r reaches 7136 pm/V, for about the same light and field as r.", "The ratio of n³r to the clamped permittivity along the field reaches 88.9 pm/V, for light polarised at θ = 59° from z and φ = −30° from x, and a field along [1 −1 1]. There n is 5.919, the clamped permittivity is 57.2, and r is 24.5 pm/V, of which the electrons give +7.08 pm/V and the ions +17.5. The ions' largest parts come from the vibrations at 95 cm⁻¹ (+8.81 pm/V, with its kinetic energy 50% on Te and 50% on Ge) and 99 cm⁻¹ (+2.52 pm/V, with 58% on Ge and 40% on Te).", "The remaining notes are on the crystal's structure and ground state.", "In r²SCAN+rVV10, a gap as narrow as this crystal's is often half the real one, or less."]}, "run_times": {"this_property": ["r²SCAN DFPT Raman tensors and χ⁽²⁾ with their ground state (16 atoms, 3×3×3 k-mesh, 7×7×7 k-mesh for the density and further k-points of its own for the field's response): 47 min on 16 vCPUs (AMD EPYC).", "r²SCAN+rVV10 finite-difference Γ-point phonons with their ground state (16 atoms, 98 k-points): 5.4 min on 16 vCPUs (AMD EPYC).", "r²SCAN DFPT permittivity and Born charges with their ground state (16 atoms, 98 k-points, 9×9×9 k-mesh for the density and further k-points of its own for the field's response): 27 s on one H100 GPU.", "Together these used 14 vCPU-hours and 27 s of an H100."]}}